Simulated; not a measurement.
{"title": "On amorphous HfF₄, one Hf atom takes 1 TMEDA", "sort": "ligand addition", "process": "A model of a step in thermal atomic layer etching. Materials and reagents are varied systematically, so this pair needn't be a known or workable etch.", "surface": "amorphous HfF₄. The reacting atom is one of the top Hf atoms, chosen for its low coordination. It starts with 6 F as neighbours, of which 2 F are terminal.", "notation": "Each energy is that of its equation's right side less the left, so it's negative where energy is released. What isn't in square brackets is a gas. TMEDA is tetramethylethylenediamine.", "series": [{"series": "On fluorides and fluorinated surfaces, a metal atom takes 1 TMEDA", "what_changes": "the surface", "here": "amorphous HfF₄"}, {"series": "On surfaces of HfF₄, a metal atom takes 1 TMEDA", "what_changes": "the face or the site", "here": "amorphous HfF₄"}, {"series": "On amorphous HfF₄, one Hf atom takes 1 of a neutral base", "what_changes": "the ligand", "here": "TMEDA"}], "method": {"slab": "The slab is the lowest of 16 melts that were quenched within about 25 ps by the learned potential PET-MAD with D3(BJ). Both its sides were relaxed in r²SCAN+rVV10 before its lowest atoms were held. For this record DFT relaxed all but the 41 held atoms of the slab's 105 (Hf₂₁F₈₄), in a periodic cell of 11.80 by 11.80 Å at 90° (1.39 nm²) that is 30 Å high.", "dft": "Plane-wave PAW DFT in our DFT code, with a cutoff of 570 eV (around which the plane waves fade out), the Γ point alone, Gaussian smearing of 0.02 eV and a dipole correction. Each gas is one molecule in a box, at the same cutoff. Structures were converged on r²SCAN+rVV10's own forces, to 0.03 eV/Å unless a doubt says otherwise, by our optimiser, in which a learned potential only chooses the next point. Each energy is then a single point with a search for lower electronic states, magnetic ones included. The values in HSE06-D3(BJ), rev-vdW-DF2, RPBE and ωB97M-V are such single points on r²SCAN+rVV10's structures, and not those methods' own minima or saddles. RPBE has no dispersion term, so can put a state that dispersion binds, as it does a large adsorbed molecule, far too high.", "search": "Each changed surface was searched with the potential PET-MAD-S 1.6, learned from r²SCAN without spin, with D3(BJ) added, in 144 to 480 relaxations from random starts, short hot dynamics, ligands placed anew and hops of anions. Only forms in which every ligand is whole and bonded to the reacting atom, and no other metal atom has moved by over 1.6 Å, were counted. Those counts include a deeper search, from new starts and with more moves of anions, for the surface without its Hf atom and 4 F. Molecules' shapes and spins were searched with the learned potential OrbMol-v2. DFT relaxed the lowest one or few of each, and its own lowest is given. A lower form may exist."}, "known_errors": ["This sort of step hasn't been checked against measurements on surfaces.", "A search with twice the effort and another seed led DFT to a form of one of the changed surfaces over 0.1 eV lower in 11 of 46 repeated cases (by up to 1.33 eV). Those repeats were made without any deeper search. On halides, slabs with 1.5 to 2.1 times the atoms changed 12 cases' energies by 0.076 eV on average (2.1% of their mean size), and by at most 0.22. VASP, on the same structures and where it found the same total moments, changed 26 cases' energies by 0.035 eV on average (1.3% of their mean size), and by at most 0.18. A finer k-mesh changed 24 cases' energies by 0.007 eV on average (0.2% of their mean size), and by at most 0.08.", "With two or more ligands on the atom, one search alone can miss a far lower form. ", "Molecules and crystals passed our check of the changes between like cases, against measured or tabulated enthalpies, which include the vibrations that these energies lack. r²SCAN+rVV10's mean errors, with their shares of the enthalpies' mean size, were 0.17 eV (5%) for 19 sublimations of halides, 0.10 eV (9%) for 13 gaseous dimers and adducts, 0.31 eV (33%) for 9 gas reactions that each exchange two to four F for Cl (half of it from InF₃ alone) and 0.33 eV (35%) for 4 reactions that form gaseous acetylacetonates. In the first two groups its values mostly lie above the enthalpies. On r²SCAN+rVV10's structures the four shares were 4, 8, 50 and 52% in HSE06-D3(BJ); 11, 10, 39 and 46% in rev-vdW-DF2; 43, 42, 41 and 53% in RPBE; 4, 5, 35 and 24% in ωB97M-V.", "Energies are electronic ones, extrapolated to no smearing, with no zero-point, thermal or entropy terms and no spin–orbit coupling. They hold for this slab and coverage, and the slab's size wasn't varied for this case.", "These are differences between minima. No barrier was calculated, nor any decomposition of the ligands, and each gas is the one written molecule, though some would condense or form larger ones."], "doubts": ["An amorphous surface has many unlike sites, and this is one site of one small model."], "values": [{"quantity": "energy to take up the last ligand", "definition": "[the starting surface] + TMEDA → [the surface with 1 TMEDA on its Hf atom]", "eV": {"r²SCAN+rVV10": -2.4, "HSE06-D3(BJ)": -2.13, "rev-vdW-DF2": -1.95, "RPBE": -0.07, "ωB97M-V": -2.46}, "agreement": "The 4 methods with dispersion agree on the sign, and span 0.51 eV, or 21% of r²SCAN+rVV10's value. RPBE, without dispersion, has the same sign as r²SCAN+rVV10."}, {"quantity": "energy for the atom to leave with its ligands", "definition": "[the surface with 1 TMEDA on its Hf atom] → [the surface without its Hf atom and 4 F] + HfF₄(TMEDA)", "eV": {"r²SCAN+rVV10": 3.23, "HSE06-D3(BJ)": 2.93, "rev-vdW-DF2": 2.33, "RPBE": -0.2, "ωB97M-V": 3.31}, "agreement": "The 4 methods with dispersion agree on the sign, and span 0.98 eV, or 30% of r²SCAN+rVV10's value. RPBE, without dispersion, has the opposite sign to r²SCAN+rVV10."}, {"quantity": "energy for the atom to leave as its plain halide", "definition": "[the starting surface] → [the surface without its Hf atom and 4 F] + HfF₄", "eV": {"r²SCAN+rVV10": 3.0, "HSE06-D3(BJ)": 2.72, "rev-vdW-DF2": 2.23, "ωB97M-V": 3.05}}, {"quantity": "energy of the whole removal from this site", "definition": "[the starting surface] + TMEDA → [the surface without its Hf atom and 4 F] + HfF₄(TMEDA)", "eV": {"r²SCAN+rVV10": 0.83, "HSE06-D3(BJ)": 0.8, "rev-vdW-DF2": 0.38, "ωB97M-V": 0.86}}], "states": {"about": "All of these are r²SCAN+rVV10's, unless a key names another method. An atom's number is its place in the cell, and a bonded neighbour is any atom within about 1.3 times the sum of the covalent radii. A slab's gap and edges are those of the whole thin slab at its k-points, surface states and underside included, so they aren't the material's own. Where a molecule has no bound empty level, its LUMO is a state of its box. The dipole is the whole cell's, and is positive where its positive end is on top. Numbers differ from state to state. Positions are those of the reacting atom, its ligands and their bonded neighbours, or of the atoms around a vacancy, with the vacuum along +z.", "each": [{"state": "the starting surface", "formula": "Hf₂₁F₈₄", "bonded_neighbours_Å": {"Hf101": "F58 1.88, F29 1.88, F81 2.06, F43 2.08, F40 2.08, F64 2.14"}, "bonds_that_tie_it_to_the_surface_Å": {"Hf101": [2.06, 2.08, 2.08, 2.14]}, "bader_charges_e": {"Hf101": 2.89}, "gap_eV": {"r²SCAN+rVV10": 6.51, "HSE06-D3(BJ)": 8.09}, "band_edges_from_the_vacuum_eV": {"r²SCAN+rVV10": {"highest_filled": -10.42, "lowest_empty": -3.9}, "HSE06-D3(BJ)": {"highest_filled": -11.54, "lowest_empty": -3.45}}, "dipole_e_Å": 0.31, "positions_Å": "F29 11.54 6.23 16.30; F40 10.16 8.56 15.70; F43 10.86 7.35 13.63; F58 8.60 5.91 16.45; F64 8.46 6.97 13.86; F81 10.44 4.86 14.20; Hf101 9.96 6.53 15.32"}, {"state": "the surface with 1 TMEDA on its Hf atom", "formula": "Hf₂₁C₆H₁₆N₂F₈₄", "other_starts_relaxed_by_dft_lie_higher_by_eV": [0.0, 0.04, 0.05], "bonded_neighbours_Å": {"Hf101": "F29 1.93, F58 1.95, F81 2.12, F43 2.14, F64 2.23, F40 2.25, N106 2.39, N111 2.54"}, "bonds_that_tie_it_to_the_surface_Å": {"Hf101": [2.12, 2.14, 2.23, 2.25]}, "ligands'_bonds_to_metal_atoms_Å": ["TMEDA: N106–Hf101 2.39, N111–Hf101 2.54"], "rise_from_its_starting_place_Å": 0.11, "bader_charges_e": {"Hf101": 2.84, "N106": -1.09, "N111": -1.06}, "gap_eV": {"r²SCAN+rVV10": 4.53, "HSE06-D3(BJ)": 5.73}, "band_edges_from_the_vacuum_eV": {"r²SCAN+rVV10": {"highest_filled": -6.86, "lowest_empty": -2.33}, "HSE06-D3(BJ)": {"highest_filled": -7.57, "lowest_empty": -1.84}}, "dipole_e_Å": 1.49, "positions_Å": "F29 11.55 6.79 16.35; F40 9.98 8.57 15.45; F43 10.96 7.13 13.74; F58 8.43 5.06 15.43; F64 8.51 7.08 13.86; F81 10.73 4.78 14.21; Hf101 9.91 6.32 15.43; N106 8.86 6.91 17.49; C107 7.39 6.72 17.40; C108 9.10 8.29 17.97; C109 9.41 6.00 18.53; C110 9.52 4.56 18.07; N111 10.52 4.42 16.99; C112 11.89 4.47 17.54; C113 10.34 3.08 16.40; H114 7.14 5.69 17.18; H115 7.00 7.34 16.60; H116 6.92 7.03 18.34; H117 10.17 8.51 17.95; H118 8.72 8.39 18.99; H119 8.57 8.99 17.33; H120 10.40 6.38 18.80; H121 8.78 6.06 19.42; H122 9.81 3.93 18.92; H123 8.57 4.20 17.70; H124 12.05 3.59 18.18; H125 12.06 5.38 18.10; H126 12.60 4.44 16.72; H127 11.18 2.86 15.74; H128 9.41 3.04 15.85; H129 10.33 2.32 17.19"}, {"state": "TMEDA", "formula": "C₆H₁₆N₂", "bader_charges_e": {"N6": -1.03}}, {"state": "the surface without its Hf atom and 4 F", "formula": "Hf₂₀F₈₀", "other_starts_relaxed_by_dft_lie_higher_by_eV": [0.06, 0.06, 0.12], "bonded_neighbours_Å": {"F39": "Hf86 2.06, Hf93 2.19", "F60": "Hf91 1.89", "Hf86": "F40 1.87, F39 2.06, F75 2.07, F38 2.09, F29 2.10, F41 2.11, F4 2.19", "Hf85": "F17 2.03, F23 2.03, F69 2.04, F49 2.05, F10 2.07, F77 2.08, F63 2.14", "Hf91": "F60 1.89, F30 1.95, F72 2.06, F28 2.10, F66 2.12, F59 2.15, F26 2.18", "F54": "Hf88 1.89", "F77": "Hf85 2.08, Hf99 2.17", "Hf88": "F34 1.89, F54 1.89, F79 2.11, F19 2.13, F64 2.19, F72 2.19, F8 2.30"}, "gap_eV": {"r²SCAN+rVV10": 6.17, "HSE06-D3(BJ)": 7.77}, "dipole_e_Å": 0.2, "positions_Å": "F39 10.83 -3.71 14.05; F54 17.35 -6.09 15.37; F60 8.37 -4.95 13.74; F77 12.93 -8.37 13.70; Hf85 11.38 -7.84 12.42; Hf86 11.46 -1.85 14.67; Hf88 15.67 -5.58 14.66; Hf91 7.07 -4.49 12.45"}, {"state": "HfF₄(TMEDA)", "formula": "HfC₆H₁₆N₂F₄", "bonded_neighbours_Å": {"Hf1": "F4 1.92, F5 1.92, F3 1.96, F2 1.96, N11 2.43, N6 2.43"}, "bader_charges_e": {"Hf1": 2.78, "F2": -0.75, "F3": -0.75, "F4": -0.73, "F5": -0.73, "N6": -1.08, "N11": -1.08}, "homo_lumo_gap_eV": {"r²SCAN+rVV10": 6.84, "HSE06-D3(BJ)": 7.27}, "positions_Å": "Hf1 10.24 7.37 10.01; F2 8.82 6.37 9.11; F3 11.06 9.00 10.69; F4 10.24 6.36 11.64; F5 11.71 6.80 8.91; N6 9.62 8.89 8.21; C7 10.57 10.01 8.09; C8 9.60 8.16 6.93; C9 8.26 9.38 8.53; C10 8.13 9.75 9.99; N11 8.31 8.57 10.87; C12 7.10 7.73 10.89; C13 8.59 9.02 12.25; H14 11.57 9.61 7.93; H15 10.29 10.65 7.25; H16 10.60 10.59 9.01; H17 10.61 7.80 6.71; H18 9.28 8.83 6.12; H19 8.93 7.31 7.01; H20 7.57 8.58 8.27; H21 8.02 10.25 7.90; H22 7.14 10.20 10.17; H23 8.89 10.48 10.27; H24 7.29 6.85 11.50; H25 6.26 8.29 11.33; H26 6.85 7.40 9.89; H27 7.74 9.61 12.63; H28 8.73 8.15 12.88; H29 9.49 9.62 12.26"}, {"state": "HfF₄", "formula": "HfF₄", "bonded_neighbours_Å": {"Hf1": "F5 1.89, F2 1.89, F4 1.89, F3 1.89"}, "bader_charges_e": {"Hf1": 2.78, "F5": -0.69}}]}, "run_times": ["r²SCAN+rVV10 relaxation in our DFT code, with the learned potential PET-MAD choosing the steps, 15 runs (100 to 129 atoms): 50 to 230 s each on 16 vCPUs (AMD EPYC, Intel Xeon).", "r²SCAN+rVV10 single point in our DFT code, with a search for lower electronic states, 15 runs (100 to 129 atoms): 89 to 973 s each on 16 vCPUs (AMD EPYC, Intel Xeon).", "search for low forms with the learned potential PET-MAD and D3(BJ), 5 runs (100 to 129 atoms): 1,214 to 3,853 s each on 16 vCPUs (AMD EPYC, Intel Xeon).", "search for low forms with the learned potential PET-MAD and D3(BJ) (105 atoms): 1,984 s on 32 vCPUs (AMD EPYC).", "rev-vdW-DF2 single point in our DFT code, with a search for lower electronic states, 4 runs (100 to 129 atoms): 50 to 147 s each on 16 vCPUs (AMD EPYC, AMD EPYC 9755, Intel Xeon).", "RPBE single point in our DFT code, with a search for lower electronic states, 4 runs (100 to 129 atoms): 32 to 88 s each on 16 vCPUs (AMD EPYC, Intel Xeon).", "HSE06-D3(BJ) single point in our DFT code, with a search for lower electronic states (105 atoms): 20 s on one H200.", "ωB97M-V single point in our DFT code, with a search for lower electronic states (105 atoms): 47 s on one H200.", "HSE06-D3(BJ) single point in our DFT code, with a search for lower electronic states, 3 runs (100 to 129 atoms): 699 to 877 s each on 16 vCPUs (Intel Xeon).", "ωB97M-V single point in our DFT code, with a search for lower electronic states, 3 runs (100 to 129 atoms): 3,264 to 3,367 s each on 16 vCPUs (Intel Xeon).", "search for a molecule's low forms with the learned potential OrbMol-v2, 3 runs (5 to 29 atoms): 16 to 88 s each on 8 vCPUs (AMD EPYC, Intel Xeon).", "r²SCAN+rVV10 relaxation of a molecule in our DFT code, with the learned potential OrbMol-v2 choosing the steps, 3 runs (5 to 29 atoms): 21 to 119 s each on 16 vCPUs (AMD EPYC, Intel Xeon).", "r²SCAN+rVV10 single point of a molecule in our DFT code, with a search for lower electronic states, 2 runs (5 to 24 atoms): 57 to 62 s each on 8 vCPUs (AMD EPYC).", "rev-vdW-DF2 single point of a molecule in our DFT code, with a search for lower electronic states, 2 runs (5 to 24 atoms): 22 to 32 s each on 8 vCPUs (AMD EPYC).", "RPBE single point of a molecule in our DFT code, with a search for lower electronic states, 2 runs (5 to 24 atoms): 11 to 18 s each on 8 vCPUs (AMD EPYC).", "HSE06-D3(BJ) single point of a molecule in our DFT code, with a search for lower electronic states, 3 runs (5 to 29 atoms): 11 to 15 s each on one H200.", "ωB97M-V single point of a molecule in our DFT code, with a search for lower electronic states, 2 runs (24 to 29 atoms): 26 to 27 s each on one H200.", "r²SCAN+rVV10 single point of a molecule in our DFT code, with a search for lower electronic states (29 atoms): 94 s on 16 vCPUs (AMD EPYC).", "rev-vdW-DF2 single point of a molecule in our DFT code, with a search for lower electronic states (29 atoms): 30 s on 16 vCPUs (AMD EPYC).", "RPBE single point of a molecule in our DFT code, with a search for lower electronic states (29 atoms): 33 s on 16 vCPUs (Intel Xeon).", "ωB97M-V single point of a molecule in our DFT code, with a search for lower electronic states (5 atoms): 17 s on one H100."]}